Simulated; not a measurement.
{"formula": "Y2AgAu", "space_group": "Fm-3m", "property": "Mössbauer parameters", "of": {"nucleus": "197Au"}, "method": {"name": "r²SCAN", "program": "dft", "known_error": "In our tests on ten salts, and no alloy, its splittings missed the measured ones by 0.4 mm/s on average, and by as much where they were small."}, "notes": ["The parameters are for atoms at rest. They are calculated with harder PAW data than usual. Velocities are for the γ ray of 77.3 keV.", "The line was fitted to shifts from −1.47 to +2.45 mm/s, so one outside that range may be further off.", "The values leave out spin–orbit coupling."], "values": {"sites": {"Au": {"isomer_shift_mm_per_s": null, "quadrupole_splitting_mm_per_s": 0}}}, "structure": {"cell": {"a": 7.201}, "sites": [["Y", "8c", 0.25, 0.25, 0.25], ["Ag", "4a", 0, 0, 0], ["Au", "4b", 0.5, 0.5, 0.5]], "relaxed_in": "r²SCAN", "starting_structure": "a calculated one from the Alexandria database"}, "ground_state": {"method": "r²SCAN", "program": "dft", "energy_above_hull_meV_per_atom": 13, "magnetic_order": "none"}, "notes_on_the_results": {"notes": ["At Au the isomer shift comes out as +5.68 mm/s.", "By Löwdin's projections, Au's d orbitals hold 9.58 electrons. These counts move charge from anions to cations, so they compare only between sites with like neighbours, and to about 0.03 electron.", "The isomer shift is against a source in Pt, from the density at the nucleus by a straight line that is fitted to the measured shifts of 12 sites. It misses those by nearly a fifth of their range, so the shift isn't given as a value."]}, "run_times": {"this_property": ["r²SCAN single point with electric field gradients, 2 runs (4 atoms, 800 eV cutoff): 21 s (16×16×16 k-mesh) and 51 s (22×22×22 k-mesh) on 4 vCPUs (AMD EPYC).", "r²SCAN single point (4 atoms, 13×13×13 k-mesh): 10 s on 4 vCPUs (AMD EPYC).", "Together these used 5.5 vCPU-minutes."]}}